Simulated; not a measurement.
{"formula": "TiN", "space_group": "R3m", "property": "electric field gradients and quadrupole couplings", "method": {"name": "r²SCAN", "program": "dft", "known_error": "In our tests on 74 crystals, 83 quadrupole couplings of various elements lay typically 10% from the measured ones, and within 25% four times in five, though small ones can be far off."}, "notes": ["The gradients are for atoms at rest. Vzz is the tensor's principal value of largest size. A coupling is the size of eQVzz/h, for the isotope's tabulated quadrupole moment Q (Stone, IAEA, INDC(NDS)-0833, 2021). A site's number counts its element's sites in the structure's order."], "caution": "Some of these results are doubtful; see the notes after them.", "values": {"sites": {"Ti1": {"Vzz_1e21_V_per_m2": -1.51, "asymmetry": 0.0, "isotope": "49Ti", "quadrupole_coupling_size_MHz": 8.99, "highest_NQR_line_MHz": 1.93}, "Ti2": {"Vzz_1e21_V_per_m2": -1.48, "asymmetry": 0.0, "isotope": "49Ti", "quadrupole_coupling_size_MHz": 8.81, "highest_NQR_line_MHz": 1.89}, "N1": {"Vzz_1e21_V_per_m2": -0.17, "asymmetry": 0.0, "Vzz_axis": "along c", "isotope": "14N", "quadrupole_coupling_size_MHz": 0.082, "highest_NQR_line_MHz": 0.061}, "N2": {"Vzz_1e21_V_per_m2": 0.11, "asymmetry": 0.0, "Vzz_axis": "along c", "isotope": "14N", "quadrupole_coupling_size_MHz": 0.053, "highest_NQR_line_MHz": 0.04}}}, "structure": {"cell": {"a": 2.945, "c": 15.333}, "sites": [["Ti", "3a", 0, 0, 0], ["Ti", "3a", 0, 0, 0.1763], ["N", "3a", 0, 0, 0.419], ["N", "3a", 0, 0, 0.5917]], "relaxed_in": "r²SCAN", "starting_structure": "a calculated one from the Alexandria database"}, "ground_state": {"method": "r²SCAN", "program": "dft", "energy_above_hull_meV_per_atom": 105, "magnetic_order": "none"}, "notes_on_the_results": {"notes": ["By Löwdin's projections, N1's p orbital along the axis of Vzz holds 1.44 electrons, and the two across it 1.42 each on average; N2's p orbital along the axis of Vzz holds 1.40 electrons, and the two across it 1.43 each on average. These counts move charge from anions to cations, so they compare only between sites with like neighbours, and to about 0.03 electron. In our tests an imbalance of under 0.2 electron followed the gradient poorly.", "At Ti1 and Ti2, a coarser mesh of k-points may change the gradient by up to a quarter, or by 0.04 × 10²¹ V/m² where it is small.", "The remaining notes are on the crystal's structure and ground state.", "The crystal lies 105 meV per atom above another structure of this formula, a measured one (COD 1100036) in space group Fm-3m.", "The ground state's bands, in r²SCAN, touch or overlap only slightly, and that functional can close a real gap."]}, "run_times": {"this_property": ["r²SCAN single point with electric field gradients (4 atoms, 27,436 k-points): 20 s on 16 vCPUs (AMD EPYC).", "r²SCAN single point with electric field gradients (4 atoms, 10,976 k-points): 32 s on 4 vCPUs (AMD EPYC).", "r²SCAN single point (4 atoms, 6,250 k-points): 25 s on 4 vCPUs (AMD EPYC).", "Together these used 9.1 vCPU-minutes."]}}